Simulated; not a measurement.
{"material": "amorphous La₂Si₂O₇", "defect": "holes trapped by the film itself, singly and as a closed-shell pair", "method": "These results are calculated by density functional theory, in the hybrid HSE06 unless a key names another functional. The film is modelled by 6 periodic cells, with no surface, which were chosen from 8 for a low energy, a wide gap and few dangling bonds. First the learned potential PET-MAD-S 1.6 quenched them from the melt at about 70 K/ps, with springs to keep hot anions from pairing. r²SCAN then aged each by keeping whichever of over 100 local disturbances lowered it, and r²SCAN+rVV10 relaxed it to zero stress. Plain r²SCAN then relaxed its atoms once more. Each site is one cell, with the deepest trap that was found in it at each charge. A pair can lie elsewhere than a single carrier, or switch several bonds, so U needn't be one trap's. Our plane-wave PAW DFT code relaxed each charge at fixed volume and spin, first in r²SCAN (500 eV) from distorted starts and from the neighbouring charges' structures, and then in HSE06 (450 eV) from the best of those, at Γ. Spin–orbit coupling and zero-point motion are left out. Charged cells have Kumagai and Oba's correction, and vertical levels that of Gake et al., both in our own code, with the film's dielectric constants from perturbation theory in r²SCAN, at Γ in one to three of its cells.", "known_error": "In our tests, mostly on vacancies, H and main-group guests in oxides and nitrides, a site's thermodynamic level in HSE06 moved by 0.05 eV in VASP at the same structures (root mean square), by 0.2 in a cell four times as large, and by 0.2 with 60% more starts, which moved a mean of six sites by 0.1. Most hardly moved, and a few by 1 eV or more. Those starts moved HSE06's vertical levels by 0.4 eV, and formation energies in both HSE06 and r²SCAN by 0.2, apart from two sites in Si₃N₄. Where we compared them, HSE06's gaps of such cells lay from about 1.5 eV under measured ones (SiO₂ and AlN) to about 1 over (Nb₂O₅), so whether a level near an edge is in a real film's gap isn't settled.", "check_against_measurements": "In HSE06, eleven vertical levels in amorphous oxides were 0.9 eV from measured absorption, photoemission and detrapping energies (root mean square), which misses our bar of 0.6, though an absorption also has the attraction that these leave out. The error in a change was 1.2 eV, against 2.1 for predicting none. HSE06's thermodynamic levels in two silicate glasses failed against redox potentials in melts: under 80% of pairs were in order, and changes were worse than predicting none. A melt compensates each charge and these cells don't, and the errors follow the defect's charge, by about 1 eV for each unit.", "definitions": "A level is the Fermi level at which two relaxed charges are equal in energy, whatever barrier lies between them. A vertical level keeps the atoms of its first charge, and has no attraction between electron and hole. Each method's edges are its own highest filled and lowest empty levels of the same cell with nothing added. They can be tail states, and they and the film's own traps can lie on the miscoordinated atoms that a fast quench leaves. U is the level at which a charge gains an electron less that at which it loses one. A carrier counts as spread if under about half of it lies in a sphere of 15 atoms' volume. So small a cell can't hold a shallow, hydrogen-like state. A state with no unpaired electron is spin-restricted. Each method has its own state of each charge, which is the lowest that it found, except that one with a spread carrier has to be 0.7 eV lower to count. Charges that weren't tried can be lower, as the film itself can trap further carriers. A bond is any contact within 0.45 Å of the covalent radii's sum that no third atom bridges at over 80°. An atom's spin or share is that in its Voronoi cell.", "charges_tried": ["+2", "+1", "0"], "site": "5 of 6", "the_host_cells_atoms_by_number_of_bonds_in_r2scan": {"La": {"7": 4, "8": 13, "9": 3}, "O": {"2": 2, "3": 37, "4": 31}, "Si": {"4": 20}}, "structure_before_relaxing_made_from_the_r2scan_host": {"lattice_angstrom": [[11.786, 0.058, 0.11], [0.051, 11.281, -0.24], [0.107, -0.241, 11.636]], "positions_angstrom": {"La1": [4.78, 4.21, 3.66], "La2": [4.64, 8.33, 8.77], "La3": [4.33, 10.48, 3.99], "La4": [0.31, 7.92, 4.21], "La5": [5.18, 3.74, 9.41], "La6": [7.48, 11.22, 8.01], "La7": [5.59, -0.11, 11.48], "La8": [0.71, 4.44, 2.29], "La9": [8.58, 6.7, 8.09], "La10": [9.68, 0.58, 11.57], "La11": [11.52, 8.8, 8.54], "La12": [2.45, 5.19, 6.98], "La13": [11.77, 4.0, 9.86], "La14": [10.41, 7.96, 0.88], "La15": [6.3, 6.34, 0.72], "La16": [2.99, 0.35, 8.51], "La17": [12.07, 11.17, 2.31], "La18": [8.87, 5.41, 3.88], "La19": [8.49, 3.2, 6.7], "La20": [7.99, 10.57, 2.6], "O21": [4.79, 10.36, 1.65], "O22": [6.49, 4.02, 1.76], "O23": [2.78, 7.4, 10.29], "O24": [6.23, 8.9, 3.96], "O25": [8.56, 5.87, 1.37], "O26": [8.06, 9.65, 6.59], "O27": [0.55, 6.13, 5.84], "O28": [2.44, 9.76, 0.33], "O29": [11.92, 0.78, 7.49], "O30": [6.97, 8.13, 9.32], "O31": [4.5, 5.45, 10.89], "O32": [4.48, 1.74, 5.13], "O33": [2.77, 1.44, 0.52], "O34": [9.53, 3.14, 4.54], "O35": [11.97, 8.89, 2.26], "O36": [10.41, 8.49, 6.34], "O37": [2.8, 3.29, 2.46], "O38": [3.59, 2.59, 7.53], "O39": [2.21, 9.66, 9.34], "O40": [0.2, 4.15, 7.41], "O41": [1.77, 1.69, 9.85], "O42": [11.02, 6.5, 8.27], "O43": [6.56, 6.21, 3.85], "O44": [0.2, 0.73, 0.2], "O45": [4.75, 5.94, 8.18], "O46": [3.5, 8.15, 1.96], "O47": [9.35, 1.18, 7.39], "O48": [9.44, 8.17, 9.94], "O49": [12.16, 8.43, 10.85], "O50": [7.64, 8.42, 0.37], "O51": [4.57, 5.13, 5.78], "O52": [6.71, 3.13, 4.75], "O53": [9.6, 1.11, 2.65], "O54": [2.24, 4.91, 9.64], "O55": [4.41, 5.82, 2.05], "O56": [9.76, 5.34, 6.28], "O57": [11.77, 2.39, 3.24], "O58": [9.77, 10.25, 0.97], "O59": [2.67, 7.62, 7.2], "O60": [8.24, 7.52, 5.2], "O61": [10.84, 5.45, 0.23], "O62": [4.05, 9.81, 6.74], "O63": [7.81, 10.37, 10.43], "O64": [10.66, 1.94, 9.59], "O65": [0.79, 3.28, 0.23], "O66": [5.9, 7.36, 6.23], "O67": [2.18, 6.11, 0.66], "O68": [10.77, 6.39, 3.15], "O69": [6.58, 1.52, 6.77], "O70": [6.47, 0.42, 4.32], "O71": [4.89, 1.89, 2.09], "O72": [7.13, 4.95, 10.31], "O73": [6.96, 5.07, 7.14], "O74": [2.68, 8.84, 4.7], "O75": [7.47, 2.58, 9.24], "O76": [2.68, 0.6, 3.01], "O77": [1.42, 9.88, 6.72], "O78": [2.5, 3.5, 5.28], "O79": [9.9, 3.74, 2.1], "O80": [10.26, 10.76, 8.91], "O81": [7.21, 1.38, 1.05], "O82": [5.1, -0.34, 9.29], "O83": [2.03, 6.26, 3.23], "O84": [5.51, 2.39, 11.3], "O85": [0.24, 10.82, 4.57], "O86": [9.04, 3.42, 11.34], "O87": [2.29, 0.83, 6.03], "O88": [9.29, 4.47, 8.9], "O89": [9.38, 9.58, 4.1], "O90": [4.91, 8.66, 11.22], "Si91": [6.12, 2.6, 1.15], "Si92": [6.63, 7.56, 4.73], "Si93": [2.94, 5.83, 10.77], "Si94": [0.93, 11.26, 5.9], "Si95": [3.02, 6.6, 2.03], "Si96": [10.56, 0.88, 8.4], "Si97": [10.17, 2.49, 3.23], "Si98": [5.58, 5.83, 6.78], "Si99": [6.15, 1.7, 5.23], "Si100": [3.16, 2.26, 5.98], "Si101": [2.76, 8.93, 6.3], "Si102": [3.22, 1.8, 2.07], "Si103": [3.91, 9.25, 0.87], "Si104": [1.92, 8.78, 10.65], "Si105": [1.44, 1.59, 11.42], "Si106": [9.08, 8.95, 5.56], "Si107": [8.24, 3.81, 9.94], "Si108": [8.0, 8.72, 10.49], "Si109": [11.24, 5.53, 6.93], "Si110": [9.53, 4.71, 0.82]}}, "gap_in_hse06_ev": 5.53, "gap_in_r2scan_ev": 4.51, "levels": [{"charges": "+2/+1", "above_valence_edge_in_hse06_ev": 1.92, "below_conduction_edge_in_hse06_ev": 3.61, "above_valence_edge_in_r2scan_ev": 1.21}, {"charges": "+1/0", "above_valence_edge_in_hse06_ev": 1.04, "below_conduction_edge_in_hse06_ev": 4.49, "above_valence_edge_in_r2scan_ev": 0.48}, {"charges": "+2/0", "above_valence_edge_in_hse06_ev": 1.48, "below_conduction_edge_in_hse06_ev": 4.05, "above_valence_edge_in_r2scan_ev": 0.85}], "vertical_levels": [{"from_charge": "+1", "to_charge": "0", "above_valence_edge_in_hse06_ev": 2.79, "below_conduction_edge_in_hse06_ev": 2.74}], "u_by_charge_in_hse06_ev": {"+1": -0.88}, "states_in_hse06": [{"charge": "+2", "unpaired_electrons": 0, "carriers": "bound", "lowest_of_the_charges_tried_at_fermi_levels": "below 1.48 eV", "correction_included_in_hse06_ev": 0.55, "new_bonds_between_anions": ["O35–O58 at 1.45 Å"], "trapped_pairs": [{"what": "two holes, in a new bond", "mainly_on": [{"atom": "O35", "bonds": "O at 1.45, La at 2.39, La at 2.44, La at 2.49 Å"}, {"atom": "O58", "bonds": "O at 1.45, La at 2.49, La at 2.50 Å"}]}], "other_minima": [{"uncorrected_energy_over_this_in_hse06_ev": 0.52, "unpaired_electrons": 0}], "unpaired_electrons_tried_in_either_method": [0], "starts": {"HSE06": 2, "r²SCAN": 21}, "largest_force_ev_per_angstrom": 0.023, "relaxed_positions_of_atoms_that_moved_over_0.15_angstrom": {"La1": [4.88, 4.31, 3.59], "La2": [4.62, 8.33, 8.98], "La4": [0.41, 7.87, 4.1], "La5": [5.19, 3.81, 9.28], "La6": [7.66, 10.98, 7.84], "La7": [5.75, -0.23, 11.56], "La9": [8.41, 6.54, 8.38], "La10": [9.59, 0.85, 11.51], "La12": [2.4, 5.34, 6.77], "La14": [10.39, 7.7, 0.74], "La15": [6.32, 6.46, 0.55], "La16": [3.21, 0.35, 8.59], "La17": [12.46, 11.48, 2.4], "La18": [9.1, 5.43, 3.81], "La19": [8.36, 3.16, 6.61], "La20": [8.22, 10.38, 3.19], "O21": [4.62, 10.41, 1.7], "O22": [6.29, 4.13, 1.46], "O26": [8.66, 8.76, 7.43], "O27": [0.35, 6.07, 5.6], "O28": [2.31, 9.73, 0.4], "O29": [11.79, 1.05, 7.4], "O30": [6.95, 7.98, 9.84], "O32": [4.5, 1.52, 5.24], "O33": [2.51, 1.34, 0.74], "O34": [9.39, 3.04, 4.37], "O35": [11.68, 9.18, 2.12], "O36": [10.81, 8.7, 5.98], "O38": [3.77, 2.64, 7.58], "O39": [2.45, 9.7, 9.44], "O41": [1.76, 1.5, 9.89], "O42": [10.83, 6.57, 8.09], "O43": [6.86, 6.18, 3.89], "O44": [0.01, 0.74, 0.25], "O45": [4.65, 6.14, 8.02], "O46": [3.22, 8.26, 2.16], "O47": [9.24, 1.29, 7.57], "O48": [9.5, 8.05, 10.15], "O50": [7.98, 8.7, 0.66], "O51": [4.56, 5.49, 5.57], "O53": [9.62, 0.98, 2.48], "O55": [4.58, 6.12, 2.1], "O56": [9.64, 5.26, 6.2], "O58": [10.36, 9.2, 2.74], "O59": [2.16, 7.69, 7.23], "O60": [8.53, 7.83, 4.88], "O61": [10.78, 5.39, 0.05], "O62": [3.98, 9.66, 6.9], "O63": [8.02, 10.38, 10.48], "O66": [6.35, 7.32, 6.28], "O68": [10.98, 6.33, 2.85], "O69": [6.71, 1.25, 6.63], "O70": [6.43, 0.4, 4.1], "O71": [4.93, 1.89, 1.92], "O72": [7.25, 5.03, 10.19], "O73": [6.74, 4.9, 7.25], "O74": [2.54, 8.95, 4.83], "O76": [2.82, 0.75, 3.19], "O77": [1.38, 10.13, 6.89], "O78": [2.75, 3.53, 5.28], "O79": [9.9, 3.67, 1.96], "O81": [7.2, 1.59, 0.74], "O82": [5.31, -0.55, 9.35], "O83": [2.13, 6.15, 3.28], "O84": [5.27, 2.32, 11.1], "O85": [0.36, 11.04, 4.56], "O87": [2.31, 0.96, 6.21], "O88": [9.34, 4.32, 8.82], "O89": [8.69, 10.36, 5.41], "O90": [4.85, 8.5, 11.46], "Si91": [5.98, 2.69, 0.87], "Si92": [6.87, 7.56, 4.71], "Si94": [0.92, 11.44, 5.97], "Si97": [10.11, 2.41, 3.1], "Si101": [2.57, 9.01, 6.44], "Si103": [3.76, 9.26, 0.99], "Si106": [9.24, 8.94, 5.92], "Si108": [8.13, 8.74, 10.69], "Si109": [11.12, 5.55, 6.83]}}, {"charge": "+1", "unpaired_electrons": 1, "carriers": "bound", "correction_included_in_hse06_ev": 0.14, "atoms_with_most_spin": [{"atom": "O58", "spin": 0.78, "bonds": "La at 2.44, La at 2.47, La at 2.51 Å"}, {"atom": "O50", "spin": 0.16, "bonds": "Si at 1.63, La at 2.50, La at 2.95 Å"}], "other_minima": [{"uncorrected_energy_over_this_in_hse06_ev": 0.44, "unpaired_electrons": 1}, {"uncorrected_energy_over_this_in_hse06_ev": 0.99, "unpaired_electrons": 1}, {"uncorrected_energy_over_this_in_hse06_ev": 1.08, "unpaired_electrons": 1}], "unpaired_electrons_tried_in_either_method": [1], "starts": {"HSE06": 7, "r²SCAN": 9}, "largest_force_ev_per_angstrom": 0.016, "relaxed_positions_of_atoms_that_moved_over_0.15_angstrom": {"La4": [0.47, 7.81, 4.07], "La6": [7.64, 10.92, 7.84], "La7": [5.71, -0.2, 11.51], "La9": [8.43, 6.54, 8.36], "La11": [11.41, 8.77, 8.42], "La12": [2.39, 5.34, 6.85], "La16": [3.14, 0.37, 8.58], "La17": [12.35, 11.31, 2.45], "La18": [9.07, 5.43, 3.83], "La20": [8.17, 10.53, 3.16], "O21": [4.62, 10.41, 1.66], "O22": [6.39, 4.06, 1.61], "O26": [8.71, 8.76, 7.37], "O27": [0.36, 5.99, 5.62], "O28": [2.27, 9.7, 0.4], "O29": [11.79, 1.08, 7.53], "O30": [6.9, 8.07, 9.54], "O31": [4.56, 5.57, 10.81], "O32": [4.47, 1.61, 5.25], "O33": [2.63, 1.33, 0.65], "O35": [11.49, 9.16, 2.41], "O36": [10.84, 8.68, 5.91], "O38": [3.73, 2.68, 7.6], "O39": [2.39, 9.7, 9.42], "O41": [1.71, 1.51, 9.9], "O42": [10.85, 6.58, 8.08], "O43": [6.83, 6.24, 3.83], "O44": [0.07, 0.71, 0.31], "O45": [4.64, 6.15, 8.01], "O46": [3.35, 8.2, 2.06], "O47": [9.22, 1.24, 7.63], "O48": [9.42, 8.03, 10.13], "O50": [7.59, 8.54, 0.48], "O51": [4.56, 5.49, 5.58], "O55": [4.55, 5.98, 2.07], "O56": [9.62, 5.26, 6.25], "O58": [9.33, 10.01, 1.04], "O59": [2.17, 7.73, 7.13], "O60": [8.54, 7.85, 4.82], "O62": [3.95, 9.73, 6.84], "O64": [10.61, 1.9, 9.8], "O66": [6.35, 7.32, 6.24], "O68": [10.94, 6.34, 2.9], "O69": [6.67, 1.25, 6.68], "O70": [6.38, 0.47, 4.14], "O72": [7.27, 5.05, 10.23], "O73": [6.74, 4.91, 7.26], "O74": [2.51, 9.06, 4.76], "O76": [2.77, 0.7, 3.15], "O77": [1.35, 10.17, 6.86], "O78": [2.71, 3.59, 5.31], "O81": [7.21, 1.49, 0.87], "O82": [5.25, -0.47, 9.3], "O84": [5.38, 2.36, 11.18], "O85": [0.21, 11.2, 4.63], "O87": [2.25, 1.03, 6.23], "O88": [9.37, 4.32, 8.89], "O89": [8.74, 10.38, 5.36], "Si91": [6.05, 2.65, 0.98], "Si92": [6.87, 7.6, 4.67], "Si94": [0.85, 11.52, 6.02], "Si101": [2.54, 9.08, 6.37], "Si106": [9.27, 8.95, 5.86]}}, {"charge": "0", "unpaired_electrons": 0, "lowest_of_the_charges_tried_at_fermi_levels": "above 1.48 eV", "unpaired_electrons_tried_in_either_method": [0], "starts": {"HSE06": 2, "r²SCAN": 5}, "largest_force_ev_per_angstrom": 0.015, "relaxed_positions_of_atoms_that_moved_over_0.15_angstrom": {"La4": [0.48, 7.8, 4.12], "La6": [7.53, 10.98, 7.98], "La9": [8.43, 6.62, 8.27], "La11": [11.38, 8.83, 8.41], "La20": [8.04, 10.62, 2.76], "O26": [8.53, 9.03, 7.15], "O28": [2.28, 9.66, 0.4], "O35": [11.8, 8.96, 2.31], "O36": [10.76, 8.6, 5.97], "O42": [10.85, 6.63, 8.14], "O43": [6.7, 6.24, 3.79], "O46": [3.59, 8.06, 1.87], "O47": [9.24, 1.16, 7.54], "O48": [9.35, 8.09, 10.07], "O49": [12.11, 8.47, 10.71], "O50": [7.46, 8.42, 0.42], "O51": [4.55, 5.33, 5.67], "O52": [6.65, 3.09, 4.89], "O58": [9.62, 10.17, 1.0], "O59": [2.5, 7.67, 7.18], "O60": [8.44, 7.72, 4.89], "O66": [6.23, 7.29, 6.23], "O68": [10.9, 6.3, 3.06], "O69": [6.62, 1.29, 6.75], "O70": [6.35, 0.45, 4.22], "O73": [6.81, 4.92, 7.25], "O85": [0.28, 11.0, 4.59], "O87": [2.25, 0.96, 6.18], "O89": [9.0, 10.24, 4.73], "O90": [4.77, 8.84, 11.13], "Si92": [6.78, 7.59, 4.66], "Si106": [9.23, 8.99, 5.68]}}]}